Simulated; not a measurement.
{"property": "capture of carriers at a defect's level", "host": "β-Si₃N₄", "formula": "Si3N4", "space_group": "P6_3/m", "defect": "an interstitial Ti", "symbol": "Ti_i", "level": "(0/-1)", "method": "Every value is calculated by DFT, and not measured, in our plane-wave PAW DFT code. Each is under its method's name: the screened hybrid HSE06; DD-r²SCAN, which is r²SCAN with a share of 1/ε∞ = 0.248 of unscreened exact exchange; the middle-range hybrid HISS; or plain r²SCAN, whose gap is too narrow. The cell has 168 sites, on r²SCAN's lattice, with one mean-value k-point and smooth cutoffs centred on 480 eV (HSE06 and HISS) and 510 eV (DD-r²SCAN and r²SCAN). Each charge's start came from a search of many sites, shapes and spins in r²SCAN and HSE06. HSE06 relaxed those starts. To find two states that a downhill path joins, one charge's structure is then given the other charge and relaxed. Each method relaxed both states at those spins, and followed each along the line through the minima, with closed shells kept unpolarised. Lower electronic states were searched for at both minima's structures, and not at the other points. The points take a looser SCF tolerance than the default, which moved a test's energy by under 0.2 meV. Where the carrier leaves its orbital on the defect, the difference of the two curves is extended as a straight line. Levels have Kumagai and Oba's correction (Phys. Rev. B 89, 195205), and count from that method's own band edges. The ions beyond the cell are added, as a second vibration that a point charge displaces, to the relaxation energies, Huang–Rhys factors, light, barriers and cross-sections. Cross-sections follow Alkauskas, Yan and Van de Walle (Phys. Rev. B 90, 075202), on each method's anharmonic curves. All take HSE06's electron–phonon coupling with the bands within 26 meV of the edge, uncorrected for the cell's charge, and a point charge's Sommerfeld factor at HSE06's harmonic mean mass. That analysis is by our own code. There is no spin–orbit coupling, dispersion term, vibrational entropy or narrowing of the gap by vibrations.", "lab_check": {"result": "This kind missed most of the marks that were set before it was compared with measurements. Only its levels passed. The figures are HSE06's, mostly for Si, Ge and GaN, and no gate oxide or silicon nitride was checked.", "levels": "Passed in HSE06 and DD-r²SCAN, and missed in the other two. 55 of 57 were found, and missed by 0.13 eV on average (10% of the gap), and by up to 0.67. DD-r²SCAN's missed by 0.13, HISS's by 0.18 and r²SCAN's by 0.28. Differences within a host missed by 0.14 eV, which is 90% of their mean size, though those over 0.2 eV had the right sign in 93% of pairs. The only three in oxides (Ga₂O₃ and ZnO) were all about 0.4 eV too shallow (34 to 71% of their depth). HSE06's gaps of GaN and AlN are 8% too narrow, and the other hybrids' 5 to 16% too wide. Oxides' gaps may be further off.", "relaxation_energies": "Missed. 20 were too large by 0.17 eV on average (53% of the measured mean), as an offset and not a factor, and the other hybrids' were larger still. In GaN about 0.07 eV of that comes from how the measured ones are defined. Changes within a host were good to 28%, and those over 0.1 eV had the right sign in 96% of pairs. Ten phonon energies were 37% too low, largely as they leave out the ions beyond the cell.", "light": "Missed. All 16 energies were too low, by 0.45 eV on average (17%; DD-r²SCAN's missed by 12% and HISS's by 11%) and by up to 1.3 in ZnO, though changes over 0.2 eV within a host all had the right sign. Ten widths in GaN were within 11% on average, but their order was unreliable.", "cross_sections": "Missed badly. 30 of 44 got a value. The 16 that release under three times their relaxation energy were off by a median factor of 10, and by up to 10⁵. The other 14 were off by a median factor of about 6,000, and by up to 10¹⁰ or more, nearly all too low, as were all 7 at attractive centres.", "barriers": "Missed. The cross-sections' own had a value for only 11, which missed by 0.02 eV on average, or as much as their size. Of the 16 classical barriers on the curves, 8 were under 0.1 eV, and the rest were 0.12 to 2.3 eV. So a high barrier or a small cross-section here doesn't show that the real capture is slow."}, "known_error": "A random sample, of 69 levels of 25 defects, was repeated in HSE06 in a cell about twice as large, at one k-point. In gaps over 2 eV the levels moved by 0.3% of the gap on average, the relaxation energies by 1.5% of their mean and the barriers by 5% of theirs. In narrower gaps those were 1.3%, 7% and 27%, the last mostly in a few cases. Cross-sections typically moved under twofold, but at worst by over 10⁵ (in Ge). By the later, fuller set of those repeats, about one in nine distances between the minima, and one in seven Huang–Rhys factors, moved by 10% or more. Searching 26 crossings in all coordinates changed their barriers by about 20% of their mean, and lowered 5 by over 0.1 eV. In a small cell, VASP's HSE06 repeated 172 sums of the two relaxation energies to 0.3% of their mean in the wider gaps, and to 0.5% in the narrower. In one more it ended in another electronic state, and was 55% higher. A barrier that rests on an extended curve is rough. Searching 47 defects again, with three times the random moves, found a state that was over 0.1 eV lower at 5 of their 154 stable charges (3%), all in oxides.", "definitions": "Q is the mass-weighted distance along the straight line from the higher charge's minimum (x = 0) to the lower's (x = 1). A charge's relaxation energy is its energy at the other's structure above its own minimum. Its phonon energy is from the cell's curvature along Q about that minimum, and its Huang–Rhys factor counts the phonons in its relaxation. A barrier on the curves is the least classical energy at which the two states meet, with the carrier at its band's edge. Tunnelling or a crossing off the line can make a real activation energy far lower, and a repulsive centre's field adds to it. Marcus's is (released − λ)²/4λ, for the mean relaxation energy λ, where the two are within twofold. A capture is inverted if it releases more than the final charge's relaxation energy. Light's energies are vertical ones, between the level and that band's edge. They're given where they lie in the gap and both charges keep the carrier on the defect, and don't show that it glows. A width is at half height, for a Gaussian. It takes one vibration along the line for all those in the cell, and so is narrower than they would give wherever soft and stiff ones both take part. A cross-section is for direct capture by many phonons alone, into one final structure, and is the coefficient over √(3kT/m), with the density-of-states mass. It leaves out capture through excited or hydrogen-like states, other vibrations, Auger capture and light, so a real one can be far larger. The carrier is taken to be in its band, though many oxides trap holes by themselves. A host's atom between the sites, with an empty site beside it, has sometimes just swung aside by about 1 Å, with its bonds whole. A small v is a vacancy.", "notes_with_values_in_HSE06_unless_they_name_another_method": ["Some of these results are doubtful; see the notes after them."], "band_gap_eV": {"HSE06": 5.77, "DD-r²SCAN": 6.95, "HISS": 6.62, "r²SCAN": 4.99}, "level_above_valence_band_eV": {"HSE06": 5.45, "DD-r²SCAN": 6.3, "HISS": 6.39, "r²SCAN": 4.66}, "distance_between_the_minima_u½Å": {"HSE06": 1.13, "DD-r²SCAN": 1.56, "HISS": 1.26, "r²SCAN": 1.14}, "longest_move_of_an_atom_Å": {"HSE06": 0.08, "DD-r²SCAN": 0.09, "HISS": 0.08, "r²SCAN": 0.08}, "part_of_each_relaxation_energy_from_ions_beyond_the_cell_eV": 0.21, "states": [{"charge": 0, "net_spin_μB": 2, "structure_in_HSE06": "One Ti lies between the sites, with 6 N at 2.45 to 2.46 Å and 6 Si at 2.72 to 2.80 Å. Only an atom's twelve nearest neighbours are counted, and others may be as near as the last.", "relaxation_energy_eV": {"HSE06": 0.6, "DD-r²SCAN": 0.66, "HISS": 0.63, "r²SCAN": 0.58}, "phonon_energy_meV": {"HSE06": 51, "DD-r²SCAN": 42, "HISS": 48, "r²SCAN": 50}, "Huang_Rhys_factor": {"HSE06": 9.2, "DD-r²SCAN": 13.0, "HISS": 11.0, "r²SCAN": 9.2}}, {"charge": -1, "net_spin_μB": 1, "structure_in_HSE06": "One Ti lies between the sites, with 6 N at 2.47 to 2.48 Å and 6 Si at 2.72 to 2.73 Å. Only an atom's twelve nearest neighbours are counted, and others may be as near as the last.", "relaxation_energy_eV": {"HSE06": 0.53, "DD-r²SCAN": 0.59, "HISS": 0.56, "r²SCAN": 0.51}, "phonon_energy_meV": {"HSE06": 46, "DD-r²SCAN": 38, "HISS": 44, "r²SCAN": 45}, "Huang_Rhys_factor": {"HSE06": 8.5, "DD-r²SCAN": 12.0, "HISS": 9.7, "r²SCAN": 8.4}}], "electron_capture": {"reaction": "Ti_i(0) + e⁻ → Ti_i(-1)", "centre": "neutral", "energy_released_eV": {"HSE06": 0.32, "DD-r²SCAN": 0.65, "HISS": 0.23, "r²SCAN": 0.33}, "barrier_on_the_curves_eV": {"HSE06": 0.02, "DD-r²SCAN": 0.0, "HISS": 0.05, "r²SCAN": 0.02}, "Marcus's_barrier_eV": {"HSE06": 0.03, "DD-r²SCAN": 0.0, "HISS": 0.06, "r²SCAN": 0.02}, "emitted_light_eV": {"DD-r²SCAN": 0.06}, "absorbed_light_that_frees_the_carrier_eV": {"HSE06": 0.91, "DD-r²SCAN": 1.32, "HISS": 0.86, "r²SCAN": 0.91}, "direct_multiphonon_cross_section_at_300_K_cm²": {"HSE06": 3.9e-17, "DD-r²SCAN": 1.3e-16, "HISS": 1.7e-17, "r²SCAN": 4.5e-17}, "its_range_among_the_hybrids_in_decades": 0.9, "in_HSE06": {"coupling_eV_per_u½Å": 0.0049, "coupling_taken_at": "Ti_i(-1)", "Sommerfeld_factor_at_300_K": 1.0, "coefficient_at_300_K_cm³_per_s": 5.3e-10, "cross_section_cm²": {"150 K": 5.8e-17, "450 K": 2.9e-17}, "its_activation_energy_near_300_K_eV": -0.02}}, "hole_capture": {"reaction": "Ti_i(-1) + h⁺ → Ti_i(0)", "centre": "attractive", "energy_released_eV": {"HSE06": 5.45, "DD-r²SCAN": 6.3, "HISS": 6.39, "r²SCAN": 4.66}, "barrier_rests_on_an_extended_curve_in": "HSE06, DD-r²SCAN, HISS and r²SCAN", "barrier_on_the_curves_eV": {"HSE06": "over 2.5", "DD-r²SCAN": "over 2.5", "HISS": "over 2.5", "r²SCAN": "over 2.5"}, "Marcus's_barrier_eV": {"HSE06": "over 2.5", "DD-r²SCAN": "over 2.5", "HISS": "over 2.5", "r²SCAN": "over 2.5"}, "emitted_light_eV": {"HSE06": 4.85, "DD-r²SCAN": 5.64, "HISS": 5.76, "r²SCAN": 4.08}, "its_width_at_0_K_eV": {"HSE06": 0.51, "DD-r²SCAN": 0.5, "HISS": 0.51, "r²SCAN": 0.51}, "absorbed_light_that_frees_the_carrier_eV": {"DD-r²SCAN": 6.89}, "doubts_on_the_cross_section": "In HSE06 the capture releases over three times its relaxation energy, where one vibration gives far too little, and other routes usually take over. An attractive centre often captures much faster through its hydrogen-like states.", "direct_multiphonon_cross_section_at_300_K_cm²": {"HSE06": "under 1e-24", "DD-r²SCAN": "under 1e-24", "HISS": "under 1e-24", "r²SCAN": "under 1e-24"}, "in_HSE06": {"coupling_eV_per_u½Å": 0.0076, "coupling_taken_at": "Ti_i(0)", "Sommerfeld_factor_at_300_K": 21.0}}, "agreement_between_methods": {"the_level_lies": {"in the gap's upper half": "HSE06, DD-r²SCAN, HISS and r²SCAN"}, "the_lower_barrier_on_the_curves_is": {"the electron's": "HSE06, DD-r²SCAN, HISS and r²SCAN"}, "the_electron's_capture_is": {"not inverted": "HSE06, HISS and r²SCAN", "inverted": "DD-r²SCAN"}, "the_hole's_capture_is": {"inverted": "HSE06, DD-r²SCAN, HISS and r²SCAN"}, "range_of_λ_among_the_hybrids_as_percent_of_its_mean": 11}, "atoms_in_HSE06": {"orbital_that_takes_the_carrier": "By Löwdin's projections at x = 0.5 and one k-point, which can make like atoms differ, it has 61% on Ti1 (mostly d), and 3% on the half of the atoms that is furthest from the defect.", "bonds_and_near_distances_that_change_most_Å_from_0_to_-1": ["Si3–N3 1.723 → 1.762", "Si2–N6 1.724 → 1.762", "Si4–N4 1.723 → 1.760", "Si1–N5 1.724 → 1.760", "N1–Ti1 2.446 → 2.478", "N2–Ti1 2.449 → 2.477"], "columns": "atom | place at x = 0, in Å from the defect's middle | move to x = 1, in Å | moments at x = 0 and 1, in μB | Bader charges likewise", "nearest_atoms": ["Ti1 | 0.00 0.00 0.00 | 0.00 0.00 0.00 | 1.51 0.74 | 0.79 0.60", "N1 | -2.32 0.23 0.73 | -0.02 0.00 0.03 | 0.01 0.01 | -2.44 -2.45", "N2 | 2.33 -0.23 -0.73 | 0.02 0.00 -0.03 | 0.01 0.01 | -2.44 -2.45", "Si1 | -2.43 1.16 -0.75 | 0.06 -0.05 -0.01 | 0.04 0.01 | 3.16 3.08", "Si2 | 2.44 -1.15 0.75 | -0.06 0.05 0.01 | 0.04 0.01 | 3.16 3.08", "Si3 | 0.23 -2.69 -0.76 | 0.00 0.08 0.00 | 0.04 0.01 | 3.16 3.08", "Si4 | -0.23 2.69 0.76 | 0.00 -0.07 0.00 | 0.04 0.01 | 3.16 3.08", "N3 | 0.00 -4.39 -0.73 | 0.01 0.04 -0.01 | 0.00 0.00 | -2.39 -2.39", "N4 | 0.00 4.40 0.72 | -0.01 -0.04 0.00 | 0.00 0.00 | -2.39 -2.39", "N5 | -3.80 2.20 -0.73 | 0.03 -0.03 0.00 | 0.00 0.00 | -2.40 -2.39", "N6 | 3.81 -2.20 0.73 | -0.03 0.03 0.00 | 0.00 0.00 | -2.40 -2.39"]}, "curves_in_HSE06": {"columns": "x | Q in u½Å | the cell's energy in eV above its own minimum, of Ti_i(0) | of Ti_i(-1). Brackets mark a point that the curve leaves out, as one charge's electrons are changing their state there or before it, and a dash one that wasn't obtained.", "points": ["-2.52 | -2.85 | 2.604 | –", "-1.86 | -2.10 | 1.404 | –", "-1.23 | -1.38 | 0.603 | (1.323)", "-0.60 | -0.67 | 0.142 | 0.806", "0.00 | 0.00 | 0.000 | 0.321", "0.25 | 0.28 | 0.025 | 0.181", "0.50 | 0.56 | 0.098 | 0.081", "0.75 | 0.85 | 0.220 | 0.020", "1.00 | 1.13 | 0.390 | 0.000", "1.66 | 1.87 | (0.905) | 0.142", "2.35 | 2.65 | – | 0.605", "3.04 | 3.43 | – | 1.407", "3.76 | 4.24 | – | 2.609"]}, "host_crystal": {"primitive_cell_Å": ["0.0000 0.0000 -2.9061", "3.8027 -6.5865 0.0000", "-7.6055 0.0000 0.0000"], "supercell_matrix": [[0, 2, 1], [0, 1, -1], [-4, -1, 0]], "nearest_image_Å": 13.2, "means_over_directions_in_r²SCAN": {"optical_permittivity": 4.02, "static_permittivity": 7.75, "mean_longitudinal_optical_phonon_meV": 130}, "masses_of_one_band_and_valley_in_HSE06": {"electron": {"density_of_states": 0.71, "harmonic_mean": 0.47}, "hole": {"density_of_states": 1.0, "harmonic_mean": 0.96}}}, "notes_on_the_results": {"notes_with_values_in_HSE06_unless_they_name_another_method": ["Ti_i(0) is never the lowest charge (a negative U), by at least 0.25 eV: +1 and -2 are equal at 4.77 eV from the valence band's edge.", "This Ti_i(-1) lies 0.84 eV above the lowest that was found at that charge, and so is metastable. The level between the two charges' lowest states is at 4.61 eV from the valence band's edge.", "Ti_i(-1) is never the lowest charge (a negative U), by at least 0.09 eV: +1 and -2 are equal at 4.77 eV from the valence band's edge."]}, "run_times": ["HSE06 relaxation and search for lower electronic states in our DFT code, 4 runs (169 atoms): 23 to 39 s each on one H100.", "HSE06 in our DFT code: both charges' relaxations, the points of both curves, and the searches for lower electronic states (169 atoms): 226 s on one H100.", "HSE06 relaxation of the perfect supercell, and band edges in the primitive cell, in our DFT code (168 atoms): 27 s on one H200.", "HSE06 electron–phonon couplings with the band edges in our DFT code (169 atoms): 150 s on one H100.", "DD-r²SCAN in our DFT code: both charges' relaxations, the points of both curves, and the searches for lower electronic states (169 atoms): 277 s on one H100.", "DD-r²SCAN relaxation of the perfect supercell, and band edges in the primitive cell, in our DFT code (168 atoms): 17 s on one H200.", "HISS in our DFT code: both charges' relaxations, the points of both curves, and the searches for lower electronic states (169 atoms): 281 s on one H100.", "HISS relaxation of the perfect supercell, and band edges in the primitive cell, in our DFT code (168 atoms): 37 s on one H200.", "r²SCAN in our DFT code: both charges' relaxations, the points of both curves, and the searches for lower electronic states (169 atoms): 1,227 s on 32 vCPUs (AMD EPYC 9755).", "r²SCAN relaxation of the perfect supercell, and band edges in the primitive cell, in our DFT code (168 atoms): 12 s on 32 vCPUs (AMD EPYC)."]}